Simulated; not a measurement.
{"material": "amorphous Dy₀.₉Si₀.₁O₁.₅₅ on SiGe", "family": "amorphous insulators on silicon, germanium and other cubic channels", "design": {"channel": "SiGe", "host": "Dy", "guest": "Si", "share": 0.1, "nitrogen": 0}, "what": "one cell of amorphous Dy₀.₉Si₀.₁O₁.₅₅", "formula": "Dy36O62Si4", "method": "Quenched from the melt with the learned potential PET-MAD, which also gave the vibrations, and relaxed with its cell in r²SCAN (our DFT code). The gap with vibrations is from one snapshot, so its difference from the gap at rest is noisy. A gap is at Γ. It passes over one filled level for every 20 anions, and up to as many empty ones that are spread over fewer than ten atoms. The optical permittivity is from r²SCAN in VASP.", "check_against_measurements": {"summary": "This method failed its check, against internal photoemission from one group on 12 channels and photoemission from seven groups on silicon. Between channels, a change in the insulator's conduction edge over the channel's valence edge was 0.68 eV off (root mean square), where 0.5 was allowed and predicting no change gives 0.70. A change of insulator was 0.69 eV off for electrons, against 0.64, and 0.87 for holes, against 0.92. Without silica, both were about twice as far off as predicting no change. Against internal photoemission, the conduction edges of insulators other than silica lay 0.5 eV too low on silicon, on average, and 0.5 eV too high on germanium. Barriers for holes were 0.7 eV too high on average, and Al₂O₃'s and HfO₂'s on silicon 0.9 to 2.3 eV too high. Nine of the alloy channels weren't compared, SiGe among them. The channel's gap, which the barrier for electrons subtracts, is unchecked, as are the density, the permittivity and the bonds.", "properties": {}}, "known_limit": "Where our DFT code holds a lanthanide's 4f shell in the core, it uses pslibrary's PAW files with an added f projector. That projector was set by agreement with VASP, so a repeat in VASP isn't wholly independent.", "caveats": ["The learned potential treated Dy as Y. DFT has Dy with its 4f shell in the core, so the edges leave out any 4f levels.", "By our own rule, a cell is partly crystallised if its cations' strongest Bragg peak is over half a perfect crystal's. Glassy ones have 0.15 to 0.4 of it, and some lie between.", "The hybrid's gaps of these glasses can miss those of real films by about 2 eV either way. Silica's is 9.9 eV against a measured 8.9 (Afanas'ev and Stesmans, 2000)."], "quench_ps": 13.8, "partly_crystallised": false, "density_g_cm3": 7.592, "optical_permittivity_zz": 3.661, "gap_ev": {"r2scan": 3.92, "hse06": 4.935, "dielectric_dependent_pbe0": 5.876, "dielectric_dependent_pbe0_with_vibrations": 5.441}, "cations": {"Dy": {"anions_around": 6.139, "median_bond_angstrom": 2.283}, "Si": {"anions_around": 4.0, "median_bond_angstrom": 1.644}}, "largest_force_left_ev_angstrom": 0.042, "structure_from_learned_potential": {"lattice_angstrom": [[11.539, 0.0, 0.0], [0.0, 11.539, 0.0], [0.0, 0.0, 11.539]], "sites_fractional": [["Dy", 0.7428, 0.027, 0.6117], ["Dy", 0.8841, 0.7418, 0.0821], ["O", 0.5543, 0.1095, 0.1999], ["Dy", 0.8573, 0.0838, 0.8888], ["Dy", 0.0839, 0.401, 0.5106], ["O", 0.3248, 0.4995, 0.8247], ["O", 0.6655, 0.9332, 0.4437], ["Dy", 0.5568, 0.0921, 0.3968], ["O", 0.8168, 0.8972, 0.9766], ["O", 0.347, 0.1231, 0.3458], ["Dy", 0.1773, 0.8013, 0.1257], ["O", 0.6903, 0.5207, 0.4142], ["O", 0.5491, 0.6308, 0.158], ["Dy", 0.0465, 0.6688, 0.607], ["Dy", 0.8544, 0.5942, 0.3452], ["Dy", 0.6205, 0.5631, 0.9848], ["Dy", 0.5068, 0.0637, 0.7931], ["Si", 0.6469, 0.5129, 0.5472], ["O", 0.6296, 0.892, 0.6862], ["O", 0.9412, 0.7364, 0.4365], ["Dy", 0.3835, 0.5281, 0.1477], ["O", 0.7102, 0.1706, 0.0043], ["O", 0.518, 0.2712, 0.7813], ["O", 0.9033, 0.7168, 0.7341], ["O", 0.3002, 0.928, 0.0682], ["Si", 0.2657, 0.2002, 0.6256], ["O", 0.72, 0.4032, 0.6026], ["O", 0.9586, 0.1854, 0.7698], ["Dy", 0.2745, 0.8481, 0.6902], ["O", 0.7805, 0.6554, 0.9367], ["Dy", 0.3786, 0.3201, 0.8942], ["Dy", 0.0452, 0.3446, 0.8095], ["O", 0.4114, 0.7274, 0.6079], ["Dy", 0.6747, 0.0008, 0.0923], ["Dy", 0.2209, 0.0637, 0.9107], ["O", 0.366, 0.9255, 0.834], ["O", 0.3259, 0.3357, 0.1781], ["O", 0.1728, 0.5586, 0.5039], ["O", 0.5118, 0.7432, 0.3609], ["Dy", 0.5523, 0.2758, 0.5963], ["Dy", 0.7078, 0.816, 0.8389], ["O", 0.1238, 0.0451, 0.3295], ["O", 0.1864, 0.1242, 0.1084], ["O", 0.9273, 0.4335, 0.4192], ["Dy", 0.3132, 0.6703, 0.4354], ["O", 0.8694, 0.3953, 0.8649], ["O", 0.1934, 0.2618, 0.9111], ["O", 0.3538, 0.2856, 0.5589], ["O", 0.1546, 0.7222, 0.7658], ["O", 0.9004, 0.5752, 0.1684], ["Dy", 0.0261, 0.0689, 0.6412], ["O", 0.1391, 0.2639, 0.6446], ["Dy", 0.8841, 0.4081, 0.0752], ["Dy", 0.007, 0.8468, 0.8398], ["O", 0.0316, 0.0053, 0.9677], ["O", 0.9772, 0.2443, 0.1045], ["Dy", 0.6942, 0.3091, 0.8535], ["O", 0.5111, 0.4797, 0.5677], ["O", 0.4067, 0.141, 0.9689], ["Dy", 0.8211, 0.5475, 0.7594], ["O", 0.2961, 0.6675, 0.0443], ["O", 0.5164, 0.0887, 0.5891], ["O", 0.2234, 0.7677, 0.3014], ["O", 0.8205, 0.0214, 0.2146], ["O", 0.7698, 0.3363, 0.2263], ["O", 0.7046, 0.1337, 0.7651], ["O", 0.0793, 0.4551, 0.9849], ["Dy", 0.8257, 0.9026, 0.3542], ["Dy", 0.086, 0.8634, 0.3898], ["Dy", 0.0061, 0.0613, 0.1526], ["Si", 0.5839, 0.744, 0.239], ["O", 0.1748, 0.2678, 0.3874], ["O", 0.7069, 0.4047, 0.0212], ["O", 0.729, 0.7479, 0.2588], ["O", 0.7125, 0.172, 0.4905], ["O", 0.881, 0.9639, 0.7438], ["O", 0.1768, 0.8004, 0.5365], ["O", 0.0016, 0.8571, 0.21], ["O", 0.0525, 0.7333, 0.9926], ["O", 0.5876, 0.9411, 0.9279], ["Dy", 0.4715, 0.5786, 0.7348], ["Dy", 0.4424, 0.8302, 0.9821], ["Dy", 0.58, 0.7887, 0.5388], ["Dy", 0.7647, 0.33, 0.407], ["O", 0.3146, 0.145, 0.7426], ["O", 0.5522, 0.8549, 0.1553], ["O", 0.9265, 0.9887, 0.4967], ["O", 0.4827, 0.4192, 0.0271], ["O", 0.6727, 0.6355, 0.6148], ["O", 0.5343, 0.7022, 0.8727], ["Dy", 0.6169, 0.2882, 0.1392], ["Dy", 0.3658, 0.0911, 0.1473], ["O", 0.5489, 0.2887, 0.3794], ["O", 0.3612, 0.5236, 0.3299], ["Dy", 0.1543, 0.3056, 0.0921], ["Si", 0.2129, 0.1314, 0.3927], ["Dy", 0.3669, 0.3426, 0.3685], ["Dy", 0.1789, 0.5975, 0.9099], ["O", 0.2174, 0.0934, 0.5342], ["O", 0.6309, 0.4914, 0.8075], ["O", 0.0047, 0.4876, 0.6765], ["O", 0.1335, 0.9658, 0.7515]]}, "structure_after_r2scan": {"lattice_angstrom": [[11.423, 0.063, -0.104], [0.063, 11.588, -0.002], [-0.104, -0.002, 11.491]], "sites_fractional": [["Dy", 0.7405, 0.0262, 0.612], ["Dy", 0.8818, 0.7434, 0.0812], ["O", 0.5615, 0.1177, 0.202], ["Dy", 0.8597, 0.0801, 0.8903], ["Dy", 0.0851, 0.3988, 0.5129], ["O", 0.3235, 0.4942, 0.83], ["O", 0.6658, 0.933, 0.4444], ["Dy", 0.5593, 0.096, 0.3975], ["O", 0.8191, 0.8952, 0.97], ["O", 0.3518, 0.1214, 0.3443], ["Dy", 0.1726, 0.7977, 0.1223], ["O", 0.6859, 0.5231, 0.4166], ["O", 0.5365, 0.66, 0.139], ["Dy", 0.0475, 0.6669, 0.6041], ["Dy", 0.8497, 0.5924, 0.3433], ["Dy", 0.6195, 0.5612, 0.9832], ["Dy", 0.508, 0.0622, 0.7952], ["Si", 0.6442, 0.5131, 0.5499], ["O", 0.6255, 0.8935, 0.6855], ["O", 0.9389, 0.7342, 0.4326], ["Dy", 0.3813, 0.5344, 0.1501], ["O", 0.7107, 0.1696, 0.0017], ["O", 0.5172, 0.2697, 0.7868], ["O", 0.9056, 0.7164, 0.7315], ["O", 0.2925, 0.9211, 0.0589], ["Si", 0.2669, 0.1971, 0.6268], ["O", 0.7188, 0.4026, 0.6053], ["O", 0.957, 0.1853, 0.7736], ["Dy", 0.2755, 0.8483, 0.6899], ["O", 0.7791, 0.6525, 0.9333], ["Dy", 0.3814, 0.3177, 0.903], ["Dy", 0.0475, 0.3417, 0.8109], ["O", 0.4126, 0.7272, 0.6067], ["Dy", 0.6749, 0.0053, 0.0925], ["Dy", 0.2244, 0.0603, 0.9132], ["O", 0.3683, 0.9243, 0.8354], ["O", 0.3167, 0.356, 0.1827], ["O", 0.1762, 0.5534, 0.5012], ["O", 0.5086, 0.7493, 0.3582], ["Dy", 0.5502, 0.2769, 0.6002], ["Dy", 0.7022, 0.8123, 0.8383], ["O", 0.1286, 0.041, 0.3281], ["O", 0.1967, 0.1223, 0.1134], ["O", 0.9253, 0.4369, 0.4229], ["Dy", 0.3139, 0.6694, 0.4365], ["O", 0.8727, 0.399, 0.8634], ["O", 0.1967, 0.2572, 0.9135], ["O", 0.3519, 0.2867, 0.5629], ["O", 0.1575, 0.7233, 0.7644], ["O", 0.8965, 0.576, 0.1673], ["Dy", 0.0259, 0.07, 0.6414], ["O", 0.137, 0.2579, 0.6454], ["Dy", 0.8873, 0.4093, 0.0741], ["Dy", 0.0076, 0.8459, 0.8371], ["O", 0.0355, 0.0025, 0.9703], ["O", 0.9771, 0.2417, 0.1054], ["Dy", 0.7007, 0.3083, 0.8485], ["O", 0.5075, 0.4813, 0.5689], ["O", 0.412, 0.1365, 0.977], ["Dy", 0.8215, 0.5502, 0.7597], ["O", 0.289, 0.6656, 0.04], ["O", 0.5206, 0.0912, 0.5898], ["O", 0.2228, 0.7637, 0.2987], ["O", 0.8246, 0.0218, 0.2119], ["O", 0.7668, 0.348, 0.2269], ["O", 0.7037, 0.1302, 0.7662], ["O", 0.0793, 0.4507, 0.9861], ["Dy", 0.8256, 0.9036, 0.3529], ["Dy", 0.0851, 0.8622, 0.3889], ["Dy", 0.0122, 0.0604, 0.1543], ["Si", 0.5736, 0.762, 0.234], ["O", 0.1755, 0.2649, 0.3868], ["O", 0.71, 0.4017, 0.0143], ["O", 0.7206, 0.7607, 0.2469], ["O", 0.7187, 0.1713, 0.4897], ["O", 0.8847, 0.9667, 0.7392], ["O", 0.1772, 0.7945, 0.5351], ["O", 0.9997, 0.8549, 0.2079], ["O", 0.0469, 0.7283, 0.9894], ["O", 0.5878, 0.934, 0.9318], ["Dy", 0.4647, 0.5761, 0.7351], ["Dy", 0.4416, 0.8235, 0.9833], ["Dy", 0.5808, 0.7868, 0.5384], ["Dy", 0.761, 0.3325, 0.4085], ["O", 0.3177, 0.1418, 0.7448], ["O", 0.531, 0.8813, 0.165], ["O", 0.9332, 0.9845, 0.4926], ["O", 0.4866, 0.4207, 0.0383], ["O", 0.6737, 0.6343, 0.6184], ["O", 0.5323, 0.6999, 0.8682], ["Dy", 0.6178, 0.2896, 0.133], ["Dy", 0.3756, 0.0673, 0.1504], ["O", 0.5477, 0.2913, 0.39], ["O", 0.3763, 0.5281, 0.3334], ["Dy", 0.1566, 0.3019, 0.0937], ["Si", 0.2171, 0.1294, 0.3915], ["Dy", 0.3652, 0.3487, 0.3707], ["Dy", 0.1732, 0.5937, 0.907], ["O", 0.2225, 0.0909, 0.5334], ["O", 0.6265, 0.4895, 0.807], ["O", 0.0113, 0.488, 0.6791], ["O", 0.1341, 0.9651, 0.751]]}, "run_times": ["r²SCAN and HSE06 on the channel's crystal in our DFT code (8 atoms): 40 s on 16 vCPUs (AMD EPYC).", "melt, quench and vibrations of the glass with PET-MAD, 6 runs (102 atoms): 1,871 to 2,344 s each on 4 vCPUs (AMD EPYC, Intel Xeon).", "r²SCAN relaxation of the glass in our DFT code, 6 runs (102 atoms): 235 to 372 s each on 16 vCPUs (AMD EPYC, Intel Xeon).", "levels of the glass in our DFT code, once with HSE06 and twice with dielectric-dependent PBE0, 6 runs (102 atoms): 291 to 630 s each on 16 vCPUs (AMD EPYC, Intel Xeon).", "melt and quench of the insulator on the channel with PET-MAD, 10 runs (216 atoms): 834 to 1,366 s each on 16 vCPUs (AMD EPYC).", "r²SCAN relaxation of the stack in our DFT code, 10 runs (216 atoms): 158 to 418 s each on 16 vCPUs (AMD EPYC, Intel Xeon)."]}